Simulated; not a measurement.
{"formula": "MnPt2Ag", "space_group": "P4/mmm", "property": "magnetocrystalline anisotropy and orbital moments", "method": {"name": "r²SCAN with spin–orbit coupling, in the projected form, by second variation, summed by tetrahedra", "program": "dft", "known_error": "On 20 ferromagnetic metals in our tests, given their measured structures and orders, it had the measured easy direction for 16 and the anisotropy constant within a factor of two for 10, but another order can reverse its sign. r²SCAN has no unique form for spins that can tilt. On 60 random magnets with small cells, in the DFT code but with smearing, older PAW data and coarser k-meshes, the spin–orbit part in its multicollinear form, which we trust less, differed from the projected form's by a median of 21%, and had the other sign for 6. In the projected form, second variation came within 10% of self-consistent runs for 56 of the 58 of those that had both."}, "notes": ["These values belong to the calculated collinear order, which may well not be the real one, and another order would have others.", "With so heavy an element, second variation can be a third off a self-consistent result.", "The anisotropy is for 0 K, and includes the dipolar energy. We haven't tested the orbital moments against measurements.", "The remaining notes are on the crystal's structure and ground state.", "r²SCAN can give a metal moments that are too large, or that the real one lacks, and can choose the wrong order."], "caution": "The crystal's structure or ground state is in some doubt; see the notes after the results.", "structure": {"cell": {"a": 2.823, "c": 7.753}, "sites": [["Mn", "1a", 0, 0, 0], ["Pt", "2h", 0.5, 0.5, 0.2299], ["Ag", "1b", 0, 0, 0.5]], "relaxed_in": "r²SCAN", "starting_structure": "a calculated one from the Alexandria database"}, "values": {"anisotropy_constant_MJ_per_m3": 0.86, "anisotropy_energy_meV_per_magnetic_atom": 0.33, "easy_axis": "c", "hard_axis": "a", "direction_is_clear_of_the_k_point_error": true, "orbital_moments_μB": {"spins along c": {"Mn": 0.037}, "spins along b": {"Mn": 0.037}}}, "ground_state": {"method": "r²SCAN", "program": "dft", "energy_above_hull_meV_per_atom": 41, "magnetic_order": "antiferromagnetic"}, "notes_on_the_results": {"notes": ["In the calculated order, spins are opposed in 3/4 of the Mn–Mn pairs at 2.82 Å and in half at 3.99 Å. The real crystal's pattern can be another.", "Spin–orbit coupling is added to the collinear state by second variation. In r²SCAN the spin moments within atomic spheres are Mn ±3.96 μB.", "The easiest direction is c. Spins along b cost 0.332 meV per magnetic atom more, and along a, the hardest, 1.307. The barrier between the first two is K = 0.86 MJ/m³, to within about 0.09 from the k-points and how they are summed. The order has less symmetry than the crystal, and this is for the domain whose spins are reversed by the shortest step along b and kept by that along a.", "In meV per magnetic atom, the energy along b less that along c is made of +0.348 from spin–orbit coupling in second variation with smearing, −0.024 from removing the smearing and +0.008 from the dipolar fields between the atoms (without a sample's shape). Half the change in each element's spin–orbit energy is Mn −0.501, Pt +0.561, Ag +0.046. That splits what two elements cause together equally between them, and would add up to the first part if second order were exact. Here the shares add up to +0.106, which is far from it, so they are at best a rough guide to which element causes the anisotropy.", "Orbital moments are means over a site's atoms, projected on orthogonalised (Löwdin) atomic orbitals, in second variation, and positive where parallel to the atom's spin.", "The dipolar part is summed over the spin density of the run without spin–orbit coupling. It leaves out each atom's field on itself, taking an atom to be all the points that lie nearest to it. With touching spheres as the atoms, it would be +0.007 meV per magnetic atom, in place of +0.008.", "In its projected form, r²SCAN sees the spin density only along the direction that is being tested, so a tilt of the spins away from that direction has no exchange field.", "The finest k-mesh has 5,184 points. The directions' energies are summed on it by tetrahedra, which have no smearing but converge more slowly with the k-mesh. The density, the spin and orbital moments and the elements' shares have a Gaussian smearing of 0.1 eV. The PAW data and the cutoff, of 627 eV, are the defaults of the DFT code.", "The remaining notes are on the crystal's structure and ground state.", "A non-collinear magnetic order, of which none was calculated, is likely to be lower.", "In its magnetic order, a distortion shifts atoms by up to 0.03 Å, which is averaged out in the structure that is given."]}, "run_times": {"this_property": ["r²SCAN single point (16 atoms, 192 k-points, spin-polarised): 48 s on 8 vCPUs (Intel Xeon).", "NumPy and SciPy, dipolar sum over the spin density: 8 s on 8 vCPUs (Intel Xeon).", "r²SCAN single point with force-theorem magnetic anisotropy, continued from the converged state, 2 runs (16 atoms, 192 k-points, spin-polarised): 6.8 min (1,536-point k-mesh for the non-self-consistent bands) and 21 min (5,184-point k-mesh for the non-self-consistent bands) on 8 vCPUs (Intel Xeon).", "Together these used 3.9 vCPU-hours."]}}